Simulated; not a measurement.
{"series": "A radical breaks one of a surface atom's bonds (the etchant: F; the surface: Ge(100)-(2×1), with one Cl on each dimer atom; the site: 1; the atom's end groups at first: Cl; the atom that the radical attacks: the reacting one; the kind of bond: one to the solid; the earlier steps' gas: Cl₂)", "what_changes": "the number of earlier steps on that atom", "about": "These values are gathered from the members' own records, and the series may have further members that aren't given here. A pair of members is compared in the methods that have both. The methods disagree on it if two put it in opposite orders, each by more than any stated margin, and it's otherwise too close to tell if one is within that margin. Signs are counted likewise. A percentage is null where the mean size is within the margin. Agreement between methods doesn't show that they're right.", "quantities": [{"quantity": "the largest rise on the whole way from the reactants to the products, any desorption included, in eV", "methods_and_checks": [{"for": ["0, (*Ge)₂(*GeCl)GeCl, bond to *GeCl (a dimer bond)", "2, (*Ge)GeCl₃, bond to *Ge (a back bond)"], "about": "Plane-wave PAW DFT on slabs in the DFT code, with no zero-point terms. A learned potential proposed the structures, r²SCAN+rVV10 converged them, and any other method is a single point on those. For five abstractions of H from silanes and germane by H or Br atoms in the gas, whose measured activation energies are 0.03 to 0.22 eV, r²SCAN+rVV10 and HSE06-D3(BJ) gave no barrier, and CCSD(T) on r²SCAN+rVV10's paths was 67% too low, so all missed our mark. The highest step of one atom's removal didn't predict the measured activation energies of eight whole etches of Si and SiO₂, and missed our mark. Three of those, all by halogens or their atoms, had a stage for which no path to a stable product was found, and the other five were off by 0.8 eV on average (about 80%). RPBE has no dispersion term, so can put a state that dispersion binds, as it does a large adsorbed molecule, far too high. The methods' agreement is therefore also counted without it. A value “on a cluster” is a hybrid's on the slab, corrected to the named method on a cluster that is cut from it, and so isn't independent of that hybrid's."}, {"for": ["1, (*Ge)₂GeCl₂, bond to *Ge (a back bond)"], "about": "Plane-wave PAW DFT on slabs in the DFT code, with no zero-point terms. A learned potential proposed the structures, r²SCAN+rVV10 converged them, and any other method is a single point on those. For five abstractions of H from silanes and germane by H or Br atoms in the gas, whose measured activation energies are 0.03 to 0.22 eV, r²SCAN+rVV10 and HSE06-D3(BJ) gave no barrier, and CCSD(T) on r²SCAN+rVV10's paths was 67% too low, so all missed our mark. The highest step of one atom's removal didn't predict the measured activation energies of eight whole etches of Si and SiO₂, and missed our mark. Three of those, all by halogens or their atoms, had a stage for which no path to a stable product was found, and the other five were off by 0.8 eV on average (about 80%). RPBE has no dispersion term, so can put a state that dispersion binds, as it does a large adsorbed molecule, far too high. The methods' agreement is therefore also counted without it."}], "members": [{"member": "0, (*Ge)₂(*GeCl)GeCl, bond to *GeCl (a dimer bond)", "note": "Only a later part of the step has a saddle. One of its states has partly filled levels, and so no true spin state. "}, {"member": "1, (*Ge)₂GeCl₂, bond to *Ge (a back bond)", "note": "No saddle was found. Its own record lists a doubt. Its layer is crowded, and the value includes that strain or its relief. Its path was found by leading the etchant in along one line, and a free one may react elsewhere first.", "r²SCAN+rVV10": 0.0}, {"member": "2, (*Ge)GeCl₃, bond to *Ge (a back bond)", "note": "No saddle was found. Its own record lists a doubt. Earlier steps left its group in a pit, and the value includes the relief of any strain there. Its layer is crowded, and the value includes that strain or its relief.", "r²SCAN+rVV10": 0.33, "HSE06-D3(BJ)": 0.41, "rev-vdW-DF2": 0.3, "RPBE": 0.0}]}, {"quantity": "the reaction energy, in eV", "methods_and_checks": [{"for": ["0, (*Ge)₂(*GeCl)GeCl, bond to *GeCl (a dimer bond)", "2, (*Ge)GeCl₃, bond to *Ge (a back bond)"], "about": "Plane-wave PAW DFT on slabs in the DFT code, with no zero-point terms. A learned potential proposed the structures, r²SCAN+rVV10 converged them, and any other method is a single point on those. For five abstractions of H from silanes and germane by H or Br atoms in the gas, whose measured activation energies are 0.03 to 0.22 eV, r²SCAN+rVV10 and HSE06-D3(BJ) gave no barrier, and CCSD(T) on r²SCAN+rVV10's paths was 67% too low, so all missed our mark. The highest step of one atom's removal didn't predict the measured activation energies of eight whole etches of Si and SiO₂, and missed our mark. Three of those, all by halogens or their atoms, had a stage for which no path to a stable product was found, and the other five were off by 0.8 eV on average (about 80%). RPBE has no dispersion term, so can put a state that dispersion binds, as it does a large adsorbed molecule, far too high. The methods' agreement is therefore also counted without it. A value “on a cluster” is a hybrid's on the slab, corrected to the named method on a cluster that is cut from it, and so isn't independent of that hybrid's."}, {"for": ["1, (*Ge)₂GeCl₂, bond to *Ge (a back bond)"], "about": "Plane-wave PAW DFT on slabs in the DFT code, with no zero-point terms. A learned potential proposed the structures, r²SCAN+rVV10 converged them, and any other method is a single point on those. For five abstractions of H from silanes and germane by H or Br atoms in the gas, whose measured activation energies are 0.03 to 0.22 eV, r²SCAN+rVV10 and HSE06-D3(BJ) gave no barrier, and CCSD(T) on r²SCAN+rVV10's paths was 67% too low, so all missed our mark. The highest step of one atom's removal didn't predict the measured activation energies of eight whole etches of Si and SiO₂, and missed our mark. Three of those, all by halogens or their atoms, had a stage for which no path to a stable product was found, and the other five were off by 0.8 eV on average (about 80%). RPBE has no dispersion term, so can put a state that dispersion binds, as it does a large adsorbed molecule, far too high. The methods' agreement is therefore also counted without it."}], "members": [{"member": "0, (*Ge)₂(*GeCl)GeCl, bond to *GeCl (a dimer bond)", "note": "Its own record lists a doubt. One of its states has partly filled levels, and so no true spin state. It's to the lowest product found. The path's own is -3.04 eV in r²SCAN+rVV10.", "r²SCAN+rVV10": -3.31, "HSE06-D3(BJ)": -3.05, "rev-vdW-DF2": -3.47, "RPBE": -2.85, "ωB97M-V on a cluster": -3.21}, {"member": "1, (*Ge)₂GeCl₂, bond to *Ge (a back bond)", "note": "Its own record lists a doubt. Its layer is crowded, and the value includes that strain or its relief.", "r²SCAN+rVV10": -3.94, "HSE06-D3(BJ)": -3.65, "rev-vdW-DF2": -4.03, "RPBE": -3.7}, {"member": "2, (*Ge)GeCl₃, bond to *Ge (a back bond)", "note": "Its own record lists a doubt. Earlier steps left its group in a pit, and the value includes the relief of any strain there. Its layer is crowded, and the value includes that strain or its relief.", "r²SCAN+rVV10": -4.51, "HSE06-D3(BJ)": -4.26, "rev-vdW-DF2": -4.63, "RPBE": -6.12}], "agreement": {"margin": 0.03, "all methods but RPBE and ωB97M-V on a cluster": {"on_each_member's_sign": {"agree": 3, "disagree": 0}, "on_each_pair's_order": {"agree": 3, "disagree": 0}}, "all methods": {"on_each_member's_sign": {"agree": 3, "disagree": 0}, "on_each_pair's_order": {"agree": 3, "disagree": 0}}, "HSE06-D3(BJ) against r²SCAN+rVV10": {"on_each_member's_sign": {"agree": 3, "disagree": 0}, "on_each_pair's_order": {"agree": 3, "disagree": 0}, "mean_difference": 0.267, "mean_absolute_difference_as_percent_of_the_mean_size": 6.8, "mean_absolute_difference_in_changes_between_members_as_percent_of_their_mean_size": 3.3}, "rev-vdW-DF2 against r²SCAN+rVV10": {"on_each_member's_sign": {"agree": 3, "disagree": 0}, "on_each_pair's_order": {"agree": 3, "disagree": 0}, "mean_difference": -0.123, "mean_absolute_difference_as_percent_of_the_mean_size": 3.1, "mean_absolute_difference_in_changes_between_members_as_percent_of_their_mean_size": 5.8}, "RPBE against r²SCAN+rVV10": {"on_each_member's_sign": {"agree": 3, "disagree": 0}, "on_each_pair's_order": {"agree": 3, "disagree": 0}, "mean_difference": -0.303, "mean_absolute_difference_as_percent_of_the_mean_size": 19.6, "mean_absolute_difference_in_changes_between_members_as_percent_of_their_mean_size": 172.5}}}]}